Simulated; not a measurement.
{"formula": "Tl3AsSe3", "space_group": "R3m", "property": "relaxed structure and ground state", "method": {"name": "vdW-DF-cx", "program": "VASP 6.6.1", "in_general": "The crystal is relaxed with density functional theory in VASP, a plane-wave PAW code, using vdW-DF-cx, a nonlocal van der Waals functional, with spin. DFT starts from a learned potential's guess (PET-MAD or PET-OMat) where that lies near the starting structure, and from the starting structure too where the guess goes far. A few collinear magnetic orders are tried wherever a moment survives, and the relaxation keeps the starting symmetry unless such an order lowers it. All this is at 0 K, for perfectly ordered crystals, without zero-point energy, spin–orbit coupling or a Hubbard U. VASP gives the energies, forces and stresses, and our own optimiser moves the atoms and the cell, with the stress corrected for the finite cutoff.", "caveats": ["Spin–orbit coupling, which is left out, may narrow or close this gap. In our tests on 202 insulators with thallium, pooled over methods from PBE and r²SCAN to hybrids and G₀W₀, it took 0.15 eV off the gap in the median, and up to 1.0."]}, "structure": {"cell": {"a": 9.828, "c": 7.053}, "sites": [["Tl", "9b", 0.1279, 0.8721, 0], ["As", "3a", 0, 0, 0.5981], ["Se", "9b", 0.1274, 0.8726, 0.4455]], "relaxed_in": "vdW-DF-cx", "starting_structure": "a calculated one from the Materials Project", "before_relaxation": {"space_group": "R3m", "cell": {"a": 10.11, "c": 7.133}, "sites": [["Tl", "9b", 0.1321, 0.8679, 0], ["As", "3a", 0, 0, 0.5914], ["Se", "9b", 0.1235, 0.8765, 0.4455]]}}, "values": {"volume_Å3_per_atom": 28.09, "density_g_per_cm3": 7.81, "formation_energy_eV_per_atom": -0.282, "band_gap_eV": 0.36, "least_direct_gap_eV": 0.36, "magnetic_order": "none"}, "notes_on_the_results": {"notes": ["Relaxed Tl₃AsSe₃: space group R3m, 7 atoms in the primitive cell, 28.09 Å³ per atom, 7.81 g/cm³", "Neighbours: Tl has 5 Se (1 at 3.14, 2 at 3.16 and 2 at 3.44 Å) and 6 Tl (2 at 3.77 and 4 at 3.86 Å) [1 more Se at 3.91 Å]. As has 3 Se at 2.42 Å [AsSe₃ trigonal pyramid]. Se has 1 As at 2.42 Å and 5 Tl (1 at 3.14, 2 at 3.16 and 2 at 3.44 Å). The shortest Tl–As distance is 3.57 Å.", "Formation energy: −0.282 eV per atom, from hcp Tl (space group P6_3/mmc), grey As (space group R-3m) and trigonal Se (space group P3_121).", "Magnetism: no moments survive from a start with parallel spins.", "Band gap (vdW-DF-cx): 0.36 eV, direct, at the zone-boundary point k = (0, 1, 0.5). Spin–orbit coupling, which is left out, may narrow or close this gap. In our tests on 202 insulators with thallium, pooled over methods from PBE and r²SCAN to hybrids and G₀W₀, it took 0.15 eV off the gap in the median, and up to 1.0. Here k is in the reciprocal axes of the conventional cell."]}, "run_times": {"this_calculation": ["VASP, vdW-DF-cx single point (7 atoms, 3×3×3 k-mesh, spin-polarised, light settings): 38 s on 16 vCPUs (AMD EPYC).", "The learned potential PET-OMat, finite-difference Hessian to precondition DFT's relaxation, 2 runs (7 atoms): 11 s each on 4 vCPUs (AMD EPYC).", "VASP, vdW-DF-cx relaxation, 2 runs (7 atoms, 5 steps): 1.9 min (3×3×3 k-mesh) and 2.6 min (5×5×5 k-mesh) on 16 vCPUs.", "VASP, vdW-DF-cx single point with band energies (7 atoms, 5×5×5 k-mesh, bands at 121 k-points): 1.9 min on 16 vCPUs (AMD EPYC).", "Together these used 1.9 vCPU-hours."]}}